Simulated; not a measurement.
{"formula": "Cs3Hg2Br7", "space_group": "Cmmm", "property": "spin–orbit splittings at the band edges", "method": {"name": "r²SCAN with spin–orbit coupling", "program": "dft", "known_error": "In our tests on 11 semiconductors with no atom heavier than tellurium, r²SCAN's split-off energies were typically 5% under the measured ones (in Carrier and Wei, arXiv:cond-mat/0403409), while its gaps are usually too narrow, and its spin splittings have had only one test against measurement (Sakano et al., arXiv:1205.3005)."}, "notes": ["The bands, and so the gap, were made self-consistent with spin–orbit coupling, with no atom moved.", "The crystal has an inversion, which with time reversal keeps every level twofold, so no band's spins are split.", "Coordinates of k are in the reciprocal axes of the conventional cell."], "caution": "The crystal's structure or ground state is in some doubt; see the notes after the results.", "structure": {"cell": {"a": 5.668, "b": 27.135, "c": 5.505}, "sites": [["Cs", "2a", 0, 0, 0], ["Cs", "4i", 0, 0.186, 0], ["Hg", "4j", 0, 0.3962, 0.5], ["Br", "2c", 0.5, 0, 0.5], ["Br", "4i", 0, 0.402, 0], ["Br", "4j", 0, 0.0971, 0.5], ["Br", "4j", 0, 0.2966, 0.5]], "relaxed_in": "r²SCAN+rVV10", "starting_structure": "a calculated one from the Alexandria database"}, "values": {"r²SCAN_gap_without_the_coupling_eV": 0.25, "r²SCAN_gap_with_the_coupling_eV": 0.21, "valence_top_at": "near k = (0.31, 0, 0.5)", "conduction_bottom_at": "Γ", "valence_spin_splitting_meV": 0, "valence_spin_splitting_coefficient_α_eV_Å": 0, "conduction_spin_splitting_meV": 0, "conduction_spin_splitting_coefficient_α_eV_Å": 0}, "ground_state": {"method": "r²SCAN+rVV10", "program": "dft", "energy_above_hull_meV_per_atom": 14, "magnetic_order": "none"}, "notes_on_the_results": {"notes": ["Without the coupling, neither edge is a threefold level that lies clear of the other bands, so no split-off energy is given.", "The remaining notes are on the crystal's structure and ground state.", "In r²SCAN+rVV10, a gap as narrow as this crystal's is often half the real one, or less."]}, "run_times": {"this_property": ["r²SCAN single point, 2 runs (12 atoms): 12 s (20 k-points) and 24 s (100 k-points) on 4 vCPUs (Intel Xeon).", "r²SCAN single point with band energies (12 atoms, 60 k-points, bands at 77 k-points): 13 s on 16 vCPUs (Intel Xeon).", "r²SCAN single point with band energies (12 atoms, 60 k-points, bands at 26 k-points): 16 s on 4 vCPUs (Intel Xeon).", "r²SCAN+SOC single point with band energies (12 atoms, 48 k-points, with a search for the band edges over many further k-points): 67 s on 16 vCPUs (Intel Xeon).", "Together these used 25 vCPU-minutes."]}}